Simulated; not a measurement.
{"formula": "Tl3Ba2USe6", "space_group": "C2/m", "property": "magnetic ground state among collinear orders", "method": {"name": "r²SCAN+rVV10", "program": "dft", "known_error": "On compounds of Ce, Yb and the actinides in our tests, it told rightly whether a magnet has a net moment or is an antiferromagnet in 29 of 41, and gave moments to 30 of 43 that have no magnetic order. Its competing phases and elements may have used any of our builds. Put on one zero, their energies agreed within 0.13 meV per atom in nine of ten, but about one magnetic run in fifty ended in another state."}, "notes": ["The moments are spins alone, and a site's is that within a sphere whose radius is about 0.4 of its atom's shortest bond.", "A label such as Se1 counts that element's sites, in the structure's order.", "The values with spin–orbit coupling rest on a further run, with no atom moved and the spins started along c. All the others leave it out. A small change in an actinide's spin doesn't show that the coupling matters little.", "A partly filled 5f shell has several states in r²SCAN, and a calculation can end in one that is up to 0.1 eV per atom above the lowest, with another gap and another ranking of the magnetic orders.", "The moments on uranium are the spins alone, without the orbital moment, which opposes the spin and is usually as large or larger. The real moments on uranium, and their order, may be quite different, or they may vanish.", "r²SCAN puts the filled 5f levels of uranium too high and the empty ones too low, so the real gap may be much wider than r²SCAN's.", "With spin–orbit coupling a gap in r²SCAN+rVV10 is usually too narrow, so it needn't be nearer the real one than the gap without."], "caution": "Some of these results are doubtful; see the notes after them.", "values": {"magnetic_order": "antiferromagnetic", "kind_of_order_is_decided_in_this_method": true, "net_moment_μB_per_formula_unit": 0.0, "site_moments_μB": {"U": [1.37, -1.37], "Se1": [0.04, -0.04], "Se2": [0.06, -0.06]}, "with_spin_orbit": {"sizes_of_spin_moments_μB": {"U": 1.24}}, "without_it_on_the_same_k_points": {"sizes_of_spin_moments_μB": {"U": 1.38}}, "list_of_orders": [{"order": "the ground state's order (spins opposed in all of the U–U pairs at 7.81 Å and none at 7.83 Å)", "energy_meV_per_magnetic_atom": -4.3}, {"order": "spins opposed in none of the U–U pairs at 7.81 Å and half at 7.83 Å", "energy_meV_per_magnetic_atom": -2.7}, {"order": "spins opposed in all of the U–U pairs at 7.81 Å and all at 7.83 Å", "energy_meV_per_magnetic_atom": -2.6}, {"order": "spins opposed in none of the U–U pairs at 7.81 Å and all at 7.83 Å", "energy_meV_per_magnetic_atom": -2.0}, {"order": "parallel spins", "energy_meV_per_magnetic_atom": 0}]}, "structure": {"cell": {"a": 7.886, "b": 13.531, "c": 7.809, "beta": 109.12}, "sites": [["Tl", "2a", 0, 0, 0], ["Tl", "4g", 0, 0.3336, 0], ["Ba", "4h", 0, 0.1659, 0.5], ["U", "2d", 0, 0.5, 0.5], ["Se", "4i", 0.2877, 0, 0.7278], ["Se", "8j", 0.2157, 0.3566, 0.7152]], "relaxed_in": "r²SCAN+rVV10", "starting_structure": "a calculated one from the Alexandria database"}, "ground_state": {"method": "r²SCAN+rVV10", "program": "dft", "energy_above_hull_meV_per_atom": 0}, "notes_on_the_results": {"notes": ["By their coarse meshes of k-points, the list's energies can be several meV off.", "Spins are opposed in all of the U–U pairs at 7.81 Å and in none at 7.83 Å. The spins form alternating (001) layers, 7.4 Å apart. With its spins parallel, the net moment is 1.00 μB per formula unit, which counts the spin outside the spheres too.", "This is the lowest state found from seven collinear starts. The list's distances and energies, per U, are from rougher runs with fewer k-points, on the structure relaxed from parallel spins. With the full k-points, and relaxed only where that promised a gain, this state lies 3.9 meV per U below parallel spins. Relaxing this order promised next to no gain, so its structure is the one to which the parallel start relaxed. The list leaves out further states, from −1.5 up.", "The ground state's band edges weren't searched for again with spin–orbit coupling, so its gap with that may be too wide."]}}